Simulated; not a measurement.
{"material": "amorphous BeTiO₃ on Si", "family": "amorphous insulators on silicon, germanium and other cubic channels", "design": {"channel": "Si", "host": "Be", "guest": "Ti", "share": 0.5, "nitrogen": 0}, "what": "one periodic stack of amorphous BeTiO₃ and Si(001), with two interfaces", "formula": "Be26Ti26O94Si88", "method": "A stack is periodic, with two abrupt interfaces on Si(001), and has no native oxide, interlayer, hydrogen or fixed charge. The insulator has just enough extra anions to take the electrons of the faces' cut bonds. The insulator was melted and quenched between the faces by the learned potential PET-MAD, with every mass set to 25 u, under restraints that keep the channel whole, its back bonds free of anions, the anions apart and the film unpolarised. Then r²SCAN relaxed it for up to about eight steps at one k-point, with the channel's inner planes held, and lined up the two sides by the potentials at their atoms. The insulator's edges are medians over 6 cells of the glass alone, which PET-MAD quenched and r²SCAN relaxed. They are from PBE0 with 1/ε∞ of exact exchange, in one snapshot of PET-MAD's zero-point and 300 K vibrations. The channel's edges are HSE06's at r²SCAN's lattice, with the valence edge raised as spin–orbit coupling raises r²SCAN's. The code is our DFT code, but for the channel's lattice and spin–orbit shift and the glass's ε∞, which are VASP's.", "check_against_measurements": {"summary": "This method failed its check, against internal photoemission from one group on 12 channels and photoemission from seven groups on silicon. Between channels, a change in the insulator's conduction edge over the channel's valence edge was 0.68 eV off (root mean square), where 0.5 was allowed and predicting no change gives 0.70. A change of insulator was 0.69 eV off for electrons, against 0.64, and 0.87 for holes, against 0.92. Without silica, both were about twice as far off as predicting no change. Against internal photoemission, the conduction edges of insulators other than silica lay 0.5 eV too low on silicon, on average, and 0.5 eV too high on germanium. Barriers for holes were 0.7 eV too high on average, and Al₂O₃'s and HfO₂'s on silicon 0.9 to 2.3 eV too high. Nine of the alloy channels weren't compared, SiGe among them. The channel's gap, which the barrier for electrons subtracts, is unchecked, as are the density, the permittivity and the bonds.", "properties": {}}, "caveats": ["The potential feels no long-range field, and it sets where the ions near the interface end up, and so the interface's dipole. Melting eight pairs again in r²SCAN moved their mean barriers by up to 0.7 eV, and the standard errors leave that out.", "A stack has a gap if r²SCAN gives it over 0.3 eV at its one k-point. The others are averaged in, and the mean is unsound if they are the majority.", "By our own rule, a cell is partly crystallised if its cations' strongest Bragg peak is over half a perfect crystal's. Glassy ones have 0.15 to 0.4 of it, and some lie between.", "The hybrid's gaps of these glasses can miss those of real films by about 2 eV either way. Silica's is 9.9 eV against a measured 8.9 (Afanas'ev and Stesmans, 2000)."], "against_photoemission": "This very pair wasn't compared. In the check's TiO₂ on Si, the barrier for holes is 1.13 eV above one group's measured value. This design may miss by another amount.", "this_stack": {"electron_barrier_ev": null, "hole_barrier_ev": null, "r2scan_gap_at_one_k_point_ev": 0.198}, "mean_of_all_stacks": {"electron_barrier_ev": null, "hole_barrier_ev": null, "percent_with_a_gap": 20.0}, "partly_crystallised": false, "strongest_bragg_peak_of_the_cations": 0.183, "mean_atom_of_the_channel_faces": {"bonds_to_insulator_anions": 2.0, "bonds_to_insulator_cations": 0.0, "bonds_along_the_face": 0.0, "share_with_under_four_bonds": 0.0}, "largest_force_left_ev_angstrom": 0.248, "quench_ps": 14.7, "structure_from_learned_potential": {"lattice_angstrom": [[10.88, 0.0, 0.0], [0.0, 10.88, 0.0], [0.0, 0.0, 30.521]], "sites_fractional": [["Si", 0.9978, 0.0338, 0.4475], ["Si", 0.2185, 0.2285, 0.4465], ["Si", 0.9944, 0.4692, 0.4468], ["Si", 0.2688, 0.7731, 0.4469], ["Si", 0.4765, 0.9733, 0.439], ["Si", 0.7685, 0.287, 0.4441], ["Si", 0.5311, 0.5327, 0.4498], ["Si", 0.7348, 0.742, 0.4436], ["Si", 0.1245, 0.3686, 0.3985], ["Si", 0.3695, 0.1276, 0.4022], ["Si", 0.1149, 0.8788, 0.4059], ["Si", 0.375, 0.6259, 0.4043], ["Si", 0.6257, 0.3895, 0.401], ["Si", 0.8643, 0.1336, 0.4002], ["Si", 0.6222, 0.8699, 0.3968], ["Si", 0.8825, 0.6231, 0.4053], ["Si", 0.9973, 0.2473, 0.3549], ["Si", 0.2441, 0.9994, 0.358], ["Si", 0.0008, 0.7499, 0.3588], ["Si", 0.252, 0.5006, 0.358], ["Si", 0.5005, 0.2531, 0.3586], ["Si", 0.7478, 0.0008, 0.3561], ["Si", 0.4953, 0.7445, 0.3552], ["Si", 0.7558, 0.5063, 0.3566], ["Si", 0.125, 0.125, 0.3119], ["Si", 0.375, 0.375, 0.3119], ["Si", 0.125, 0.625, 0.3119], ["Si", 0.375, 0.875, 0.3119], ["Si", 0.625, 0.125, 0.3119], ["Si", 0.875, 0.375, 0.3119], ["Si", 0.625, 0.625, 0.3119], ["Si", 0.875, 0.875, 0.3119], ["Si", 0.0, 0.0, 0.2673], ["Si", 0.25, 0.25, 0.2673], ["Si", 0.0, 0.5, 0.2673], ["Si", 0.25, 0.75, 0.2673], ["Si", 0.5, 0.0, 0.2673], ["Si", 0.75, 0.25, 0.2673], ["Si", 0.5, 0.5, 0.2673], ["Si", 0.75, 0.75, 0.2673], ["Si", 0.125, 0.375, 0.2228], ["Si", 0.375, 0.125, 0.2228], ["Si", 0.125, 0.875, 0.2228], ["Si", 0.375, 0.625, 0.2228], ["Si", 0.625, 0.375, 0.2228], ["Si", 0.875, 0.125, 0.2228], ["Si", 0.625, 0.875, 0.2228], ["Si", 0.875, 0.625, 0.2228], ["Si", 0.0, 0.25, 0.1782], ["Si", 0.25, 0.0, 0.1782], ["Si", 0.0, 0.75, 0.1782], ["Si", 0.25, 0.5, 0.1782], ["Si", 0.5, 0.25, 0.1782], ["Si", 0.75, 0.0, 0.1782], ["Si", 0.5, 0.75, 0.1782], ["Si", 0.75, 0.5, 0.1782], ["Si", 0.125, 0.125, 0.1337], ["Si", 0.375, 0.375, 0.1337], ["Si", 0.125, 0.625, 0.1337], ["Si", 0.375, 0.875, 0.1337], ["Si", 0.625, 0.125, 0.1337], ["Si", 0.875, 0.375, 0.1337], ["Si", 0.625, 0.625, 0.1337], ["Si", 0.875, 0.875, 0.1337], ["Si", 0.9943, 0.001, 0.0891], ["Si", 0.2526, 0.2496, 0.0865], ["Si", 0.0007, 0.4965, 0.0877], ["Si", 0.2502, 0.7505, 0.0898], ["Si", 0.5009, 0.9978, 0.0872], ["Si", 0.7469, 0.2543, 0.0881], ["Si", 0.4991, 0.4956, 0.0887], ["Si", 0.753, 0.7508, 0.087], ["Si", 0.1251, 0.3741, 0.0412], ["Si", 0.3752, 0.1184, 0.0405], ["Si", 0.1154, 0.8671, 0.0466], ["Si", 0.3742, 0.6236, 0.0463], ["Si", 0.617, 0.3702, 0.0406], ["Si", 0.8738, 0.132, 0.0441], ["Si", 0.6277, 0.8757, 0.041], ["Si", 0.8761, 0.6193, 0.042], ["Si", 0.0198, 0.227, 0.9964], ["Si", 0.2182, 0.0075, 0.0031], ["Si", 0.0225, 0.7226, 0.9974], ["Si", 0.2338, 0.5224, 0.9993], ["Si", 0.5149, 0.2226, 0.9923], ["Si", 0.7336, 0.0288, 0.9985], ["Si", 0.5171, 0.7238, 0.001], ["Si", 0.7268, 0.5168, 0.9989], ["O", 0.2901, 0.6273, 0.6277], ["O", 0.5518, 0.6818, 0.6548], ["O", 0.5117, 0.9979, 0.5669], ["Ti", 0.2418, 0.0068, 0.6767], ["O", 0.4773, 0.9439, 0.8056], ["Be", 0.873, 0.0562, 0.5467], ["O", 0.7545, 0.5723, 0.6908], ["Ti", 0.1532, 0.5267, 0.5998], ["O", 0.0688, 0.5812, 0.7529], ["O", 0.5019, 0.479, 0.4983], ["Be", 0.1895, 0.2603, 0.7745], ["O", 0.2574, 0.4048, 0.6405], ["Be", 0.8601, 0.8776, 0.6146], ["O", 0.0996, 0.8842, 0.5368], ["O", 0.5412, 0.5048, 0.9079], ["O", 0.095, 0.491, 0.4869], ["O", 0.9676, 0.9392, 0.8028], ["Be", 0.3133, 0.7655, 0.6166], ["O", 0.9986, 0.2053, 0.857], ["O", 0.6502, 0.1046, 0.8553], ["O", 0.6296, 0.9218, 0.651], ["O", 0.13, 0.624, 0.9835], ["O", 0.0508, 0.9783, 0.892], ["O", 0.4445, 0.761, 0.958], ["Ti", 0.9103, 0.9056, 0.9178], ["Ti", 0.2304, 0.962, 0.8986], ["Be", 0.625, 0.2178, 0.6706], ["Be", 0.3688, 0.507, 0.6446], ["Ti", 0.4441, 0.42, 0.5507], ["Be", 0.7076, 0.2212, 0.8372], ["O", 0.6745, 0.8076, 0.8098], ["Ti", 0.6163, 0.5031, 0.6524], ["Ti", 0.8611, 0.5949, 0.6432], ["Ti", 0.6315, 0.9442, 0.8519], ["O", 0.0191, 0.5365, 0.6351], ["Ti", 0.635, 0.0331, 0.6034], ["O", 0.1154, 0.1231, 0.4543], ["Ti", 0.2162, 0.7142, 0.7427], ["Be", 0.7764, 0.7699, 0.7769], ["O", 0.4538, 0.4905, 0.6898], ["O", 0.6883, 0.2433, 0.4866], ["O", 0.6252, 0.123, 0.9818], ["O", 0.7548, 0.4424, 0.7631], ["O", 0.0971, 0.3871, 0.8836], ["O", 0.2904, 0.4587, 0.548], ["Ti", 0.5203, 0.7817, 0.7767], ["Ti", 0.7352, 0.9683, 0.7002], ["O", 0.1322, 0.6467, 0.5602], ["O", 0.8715, 0.7001, 0.8048], ["O", 0.7378, 0.5184, 0.6115], ["Be", 0.9983, 0.149, 0.73], ["Ti", 0.7055, 0.4829, 0.8964], ["O", 0.7702, 0.4609, 0.952], ["Be", 0.4398, 0.8164, 0.9143], ["Ti", 0.9351, 0.8432, 0.5161], ["Be", 0.1703, 0.9732, 0.5672], ["O", 0.2367, 0.9329, 0.9573], ["O", 0.3489, 0.8685, 0.6539], ["O", 0.5851, 0.1692, 0.6268], ["O", 0.8663, 0.7522, 0.6333], ["Be", 0.1011, 0.6277, 0.5076], ["O", 0.4881, 0.4679, 0.6074], ["Be", 0.4166, 0.1947, 0.9011], ["Be", 0.0259, 0.281, 0.9029], ["O", 0.7545, 0.6204, 0.8738], ["Be", 0.1712, 0.3976, 0.5215], ["O", 0.4326, 0.6825, 0.8147], ["O", 0.0951, 0.1015, 0.6905], ["O", 0.8641, 0.9118, 0.5664], ["O", 0.1852, 0.3324, 0.7269], ["O", 0.8191, 0.8209, 0.7327], ["Be", 0.0399, 0.3414, 0.8369], ["Ti", 0.0512, 0.0671, 0.8271], ["O", 0.0863, 0.3823, 0.5632], ["O", 0.2232, 0.713, 0.4925], ["O", 0.2166, 0.773, 0.7953], ["O", 0.2783, 0.0625, 0.5506], ["O", 0.9298, 0.429, 0.8194], ["O", 0.6312, 0.6411, 0.4591], ["Ti", 0.5939, 0.1455, 0.5203], ["O", 0.4627, 0.3999, 0.7831], ["Be", 0.1991, 0.775, 0.5412], ["Be", 0.7824, 0.7373, 0.8481], ["O", 0.2979, 0.9928, 0.7344], ["O", 0.41, 0.2985, 0.8659], ["Ti", 0.9687, 0.8917, 0.746], ["O", 0.8468, 0.0006, 0.6434], ["Be", 0.0268, 0.2734, 0.5843], ["O", 0.1284, 0.9869, 0.6191], ["O", 0.9791, 0.6969, 0.4982], ["O", 0.1052, 0.8263, 0.7165], ["Ti", 0.2862, 0.6844, 0.844], ["Ti", 0.3359, 0.0322, 0.79], ["Be", 0.7112, 0.5529, 0.738], ["O", 0.0535, 0.2562, 0.6345], ["O", 0.5438, 0.0392, 0.4804], ["O", 0.3066, 0.4661, 0.9576], ["O", 0.3098, 0.1481, 0.6616], ["O", 0.3122, 0.8073, 0.8851], ["O", 0.9771, 0.2606, 0.9481], ["O", 0.2418, 0.2737, 0.4979], ["O", 0.9638, 0.1437, 0.5753], ["O", 0.3274, 0.1998, 0.7901], ["Ti", 0.9909, 0.5795, 0.8053], ["Ti", 0.4492, 0.5273, 0.7485], ["O", 0.5422, 0.8919, 0.894], ["Ti", 0.0002, 0.0872, 0.6336], ["O", 0.4534, 0.2436, 0.5387], ["O", 0.9682, 0.7821, 0.9519], ["O", 0.4608, 0.2642, 0.944], ["O", 0.0811, 0.1534, 0.7753], ["Be", 0.7944, 0.3817, 0.8087], ["O", 0.7282, 0.0984, 0.5547], ["O", 0.1593, 0.3832, 0.8048], ["O", 0.6594, 0.3494, 0.6832], ["O", 0.9167, 0.2643, 0.7171], ["O", 0.9016, 0.0298, 0.7252], ["O", 0.124, 0.1189, 0.9907], ["O", 0.6273, 0.6265, 0.989], ["O", 0.9306, 0.0189, 0.4953], ["O", 0.3961, 0.7467, 0.7302], ["O", 0.2123, 0.0053, 0.8311], ["O", 0.3373, 0.0811, 0.8992], ["Be", 0.317, 0.1856, 0.5314], ["O", 0.2811, 0.5503, 0.7521], ["O", 0.6828, 0.1284, 0.707], ["O", 0.8838, 0.3725, 0.4617], ["O", 0.3099, 0.5244, 0.8683], ["O", 0.3752, 0.8765, 0.4592], ["O", 0.7998, 0.8664, 0.8744], ["O", 0.7192, 0.3573, 0.855], ["Be", 0.1683, 0.458, 0.7571], ["Be", 0.1766, 0.4707, 0.8559], ["Ti", 0.3999, 0.4297, 0.9089], ["Ti", 0.7669, 0.2852, 0.7343], ["Ti", 0.5004, 0.8137, 0.6795], ["O", 0.7709, 0.2317, 0.7917], ["O", 0.1173, 0.6076, 0.8434], ["O", 0.6008, 0.6314, 0.755], ["O", 0.8152, 0.9892, 0.9556], ["Be", 0.4012, 0.3072, 0.8145], ["O", 0.3052, 0.8356, 0.5718], ["Be", 0.375, 0.9602, 0.562], ["O", 0.5945, 0.8822, 0.7278], ["O", 0.7855, 0.8269, 0.4822], ["Ti", 0.1952, 0.2781, 0.6705]]}, "structure_after_r2scan": {"lattice_angstrom": [[10.88, 0.0, 0.0], [0.0, 10.88, 0.0], [0.0, 0.0, 30.521]], "sites_fractional": [["Si", 0.0009, 0.0344, 0.4487], ["Si", 0.2215, 0.2265, 0.4464], ["Si", 0.9977, 0.467, 0.4472], ["Si", 0.2696, 0.7726, 0.447], ["Si", 0.4767, 0.9717, 0.4399], ["Si", 0.7724, 0.2874, 0.4438], ["Si", 0.5354, 0.5341, 0.4501], ["Si", 0.7377, 0.7412, 0.4442], ["Si", 0.1273, 0.3678, 0.3988], ["Si", 0.3721, 0.1262, 0.4025], ["Si", 0.1155, 0.8787, 0.4067], ["Si", 0.3768, 0.6254, 0.4052], ["Si", 0.6275, 0.3898, 0.4016], ["Si", 0.8667, 0.1321, 0.4011], ["Si", 0.6244, 0.8698, 0.3979], ["Si", 0.8857, 0.6224, 0.4063], ["Si", 0.998, 0.2474, 0.3551], ["Si", 0.2443, 0.9995, 0.3581], ["Si", 0.0012, 0.7501, 0.3588], ["Si", 0.2534, 0.501, 0.3579], ["Si", 0.5016, 0.2535, 0.3586], ["Si", 0.7484, 0.001, 0.3563], ["Si", 0.4966, 0.7453, 0.3557], ["Si", 0.7573, 0.5071, 0.3569], ["Si", 0.125, 0.125, 0.3119], ["Si", 0.375, 0.375, 0.3119], ["Si", 0.125, 0.625, 0.3119], ["Si", 0.375, 0.875, 0.3119], ["Si", 0.625, 0.125, 0.3119], ["Si", 0.875, 0.375, 0.3119], ["Si", 0.625, 0.625, 0.3119], ["Si", 0.875, 0.875, 0.3119], ["Si", 0.0, 0.0, 0.2673], ["Si", 0.25, 0.25, 0.2673], ["Si", 0.0, 0.5, 0.2673], ["Si", 0.25, 0.75, 0.2673], ["Si", 0.5, 0.0, 0.2673], ["Si", 0.75, 0.25, 0.2673], ["Si", 0.5, 0.5, 0.2673], ["Si", 0.75, 0.75, 0.2673], ["Si", 0.125, 0.375, 0.2228], ["Si", 0.375, 0.125, 0.2228], ["Si", 0.125, 0.875, 0.2228], ["Si", 0.375, 0.625, 0.2228], ["Si", 0.625, 0.375, 0.2228], ["Si", 0.875, 0.125, 0.2228], ["Si", 0.625, 0.875, 0.2228], ["Si", 0.875, 0.625, 0.2228], ["Si", 0.0, 0.25, 0.1782], ["Si", 0.25, 0.0, 0.1782], ["Si", 0.0, 0.75, 0.1782], ["Si", 0.25, 0.5, 0.1782], ["Si", 0.5, 0.25, 0.1782], ["Si", 0.75, 0.0, 0.1782], ["Si", 0.5, 0.75, 0.1782], ["Si", 0.75, 0.5, 0.1782], ["Si", 0.125, 0.125, 0.1337], ["Si", 0.375, 0.375, 0.1337], ["Si", 0.125, 0.625, 0.1337], ["Si", 0.375, 0.875, 0.1337], ["Si", 0.625, 0.125, 0.1337], ["Si", 0.875, 0.375, 0.1337], ["Si", 0.625, 0.625, 0.1337], ["Si", 0.875, 0.875, 0.1337], ["Si", 0.9955, 0.9999, 0.0893], ["Si", 0.2541, 0.2487, 0.0871], ["Si", 0.0024, 0.4955, 0.088], ["Si", 0.2522, 0.7494, 0.0907], ["Si", 0.5023, 0.9979, 0.0873], ["Si", 0.7482, 0.2532, 0.0881], ["Si", 0.5013, 0.4945, 0.0889], ["Si", 0.7541, 0.7501, 0.0871], ["Si", 0.1285, 0.3731, 0.0419], ["Si", 0.3786, 0.121, 0.0405], ["Si", 0.1202, 0.8676, 0.0475], ["Si", 0.3788, 0.6258, 0.0473], ["Si", 0.6208, 0.3709, 0.0401], ["Si", 0.8766, 0.1318, 0.0441], ["Si", 0.6295, 0.8758, 0.0412], ["Si", 0.8787, 0.6189, 0.0421], ["Si", 0.0238, 0.2268, 0.9977], ["Si", 0.2222, 0.0092, 0.0044], ["Si", 0.0314, 0.7193, 0.0002], ["Si", 0.2411, 0.5215, 0.0022], ["Si", 0.5201, 0.224, 0.9926], ["Si", 0.7355, 0.0287, 0.9997], ["Si", 0.5205, 0.7243, 0.0014], ["Si", 0.7299, 0.518, 0.9985], ["O", 0.304, 0.6236, 0.6278], ["O", 0.5675, 0.6769, 0.6559], ["O", 0.5167, 0.9922, 0.5693], ["Ti", 0.2489, 0.0047, 0.6741], ["O", 0.4539, 0.948, 0.8036], ["Be", 0.8781, 0.0556, 0.547], ["O", 0.7719, 0.5637, 0.6915], ["Ti", 0.1673, 0.5227, 0.6], ["O", 0.0774, 0.5751, 0.761], ["O", 0.5074, 0.4771, 0.4991], ["Be", 0.1935, 0.2546, 0.7725], ["O", 0.2731, 0.4032, 0.6418], ["Be", 0.869, 0.8739, 0.6164], ["O", 0.1043, 0.8824, 0.5373], ["O", 0.5545, 0.5094, 0.903], ["O", 0.0976, 0.4888, 0.4882], ["O", 0.9602, 0.9447, 0.8091], ["Be", 0.3242, 0.7614, 0.6153], ["O", 0.0239, 0.2134, 0.8591], ["O", 0.6793, 0.0961, 0.857], ["O", 0.6435, 0.9138, 0.6515], ["O", 0.1369, 0.6207, 0.9838], ["O", 0.0545, 0.9819, 0.8953], ["O", 0.4483, 0.7595, 0.9579], ["Ti", 0.9206, 0.9031, 0.9213], ["Ti", 0.2348, 0.9671, 0.9008], ["Be", 0.6374, 0.213, 0.672], ["Be", 0.384, 0.5058, 0.646], ["Ti", 0.4533, 0.419, 0.5514], ["Be", 0.7302, 0.2145, 0.8389], ["O", 0.669, 0.8168, 0.8103], ["Ti", 0.6305, 0.4988, 0.6526], ["Ti", 0.8761, 0.5901, 0.6437], ["Ti", 0.6634, 0.9355, 0.8584], ["O", 0.0334, 0.5298, 0.6368], ["Ti", 0.6441, 0.0258, 0.6032], ["O", 0.1176, 0.1239, 0.4573], ["Ti", 0.2153, 0.7099, 0.7442], ["Be", 0.7375, 0.7389, 0.771], ["O", 0.4702, 0.4946, 0.6932], ["O", 0.6925, 0.2428, 0.4869], ["O", 0.6289, 0.1232, 0.9812], ["O", 0.7688, 0.4339, 0.7644], ["O", 0.1022, 0.4007, 0.888], ["O", 0.2992, 0.4575, 0.5493], ["Ti", 0.5128, 0.8093, 0.778], ["Ti", 0.745, 0.9638, 0.701], ["O", 0.1417, 0.644, 0.5617], ["O", 0.8743, 0.7126, 0.798], ["O", 0.752, 0.5166, 0.612], ["Be", 0.0066, 0.1272, 0.7304], ["Ti", 0.7197, 0.483, 0.894], ["O", 0.775, 0.4676, 0.9501], ["Be", 0.4467, 0.8208, 0.9152], ["Ti", 0.9368, 0.8401, 0.5172], ["Be", 0.1749, 0.976, 0.5651], ["O", 0.2461, 0.9336, 0.9586], ["O", 0.3584, 0.8621, 0.6533], ["O", 0.5996, 0.1615, 0.6286], ["O", 0.882, 0.748, 0.6347], ["Be", 0.1036, 0.6249, 0.509], ["O", 0.5007, 0.4643, 0.6093], ["Be", 0.4098, 0.2062, 0.902], ["Be", 0.0336, 0.2887, 0.9052], ["O", 0.7923, 0.6073, 0.8664], ["Be", 0.179, 0.3955, 0.5214], ["O", 0.4381, 0.6809, 0.814], ["O", 0.0981, 0.0871, 0.6896], ["O", 0.8676, 0.9107, 0.5685], ["O", 0.1865, 0.3311, 0.7264], ["O", 0.7986, 0.8157, 0.7315], ["Be", 0.0726, 0.3486, 0.8388], ["Ti", 0.0533, 0.0689, 0.8293], ["O", 0.0982, 0.3791, 0.5644], ["O", 0.2221, 0.711, 0.4925], ["O", 0.2215, 0.7723, 0.7966], ["O", 0.2864, 0.0601, 0.5493], ["O", 0.9506, 0.4253, 0.8198], ["O", 0.6344, 0.6422, 0.4617], ["Ti", 0.5996, 0.1455, 0.5204], ["O", 0.4558, 0.4151, 0.7868], ["Be", 0.2042, 0.7736, 0.5412], ["Be", 0.8032, 0.7338, 0.8454], ["O", 0.2863, 0.977, 0.7323], ["O", 0.3952, 0.3113, 0.8674], ["Ti", 0.9492, 0.8651, 0.7555], ["O", 0.86, 0.9961, 0.6463], ["Be", 0.0353, 0.2715, 0.5851], ["O", 0.1394, 0.9862, 0.6175], ["O", 0.9773, 0.69, 0.5038], ["O", 0.0818, 0.8031, 0.7248], ["Ti", 0.2978, 0.6932, 0.8449], ["Ti", 0.3166, 0.0352, 0.7873], ["Be", 0.7268, 0.5438, 0.7385], ["O", 0.0648, 0.2523, 0.635], ["O", 0.5414, 0.0378, 0.4824], ["O", 0.319, 0.4658, 0.9607], ["O", 0.3183, 0.148, 0.6638], ["O", 0.3229, 0.8173, 0.885], ["O", 0.9803, 0.264, 0.9494], ["O", 0.2502, 0.2742, 0.4977], ["O", 0.9696, 0.1438, 0.5759], ["O", 0.3344, 0.1992, 0.7877], ["Ti", 0.9901, 0.5834, 0.8106], ["Ti", 0.4591, 0.5415, 0.7509], ["O", 0.5527, 0.8903, 0.8949], ["Ti", 0.0093, 0.0832, 0.6334], ["O", 0.4596, 0.2437, 0.5402], ["O", 0.979, 0.7803, 0.9538], ["O", 0.4685, 0.2704, 0.9435], ["O", 0.0947, 0.1403, 0.7745], ["Be", 0.8149, 0.3733, 0.8092], ["O", 0.7337, 0.0957, 0.5546], ["O", 0.1832, 0.3694, 0.8044], ["O", 0.6724, 0.3448, 0.6838], ["O", 0.9263, 0.2454, 0.717], ["O", 0.9058, 0.0103, 0.7298], ["O", 0.1255, 0.1168, 0.9899], ["O", 0.6297, 0.6265, 0.9881], ["O", 0.9338, 0.019, 0.4968], ["O", 0.4076, 0.7398, 0.7314], ["O", 0.2103, 0.0023, 0.8334], ["O", 0.3375, 0.089, 0.9005], ["Be", 0.3254, 0.1849, 0.5306], ["O", 0.2857, 0.5506, 0.749], ["O", 0.6919, 0.1259, 0.7095], ["O", 0.8863, 0.3726, 0.4629], ["O", 0.3058, 0.5469, 0.8783], ["O", 0.3756, 0.8753, 0.4608], ["O", 0.8143, 0.8514, 0.8766], ["O", 0.7389, 0.351, 0.8563], ["Be", 0.1783, 0.4532, 0.76], ["Be", 0.164, 0.5183, 0.8795], ["Ti", 0.4099, 0.4375, 0.9109], ["Ti", 0.7798, 0.2748, 0.7351], ["Ti", 0.5091, 0.8084, 0.6794], ["O", 0.7933, 0.2254, 0.7935], ["O", 0.1094, 0.6258, 0.8511], ["O", 0.6319, 0.6381, 0.7577], ["O", 0.8163, 0.985, 0.956], ["Be", 0.3767, 0.3229, 0.8151], ["O", 0.3149, 0.8297, 0.5706], ["Be", 0.3813, 0.9555, 0.561], ["O", 0.5859, 0.8913, 0.7286], ["O", 0.7906, 0.8269, 0.4827], ["Ti", 0.2044, 0.2789, 0.6705]]}, "definitions": "The barrier for holes is the channel's valence edge less the insulator's, and that for electrons is the insulator's conduction edge less the channel's. By our own rule, the glass's valence edge passes over one filled level for every 20 anions, which in oxides usually puts it 0.2 to 0.7 eV under the highest, and with nitrogen can put it further. Its conduction edge passes over up to as many empty levels that are spread over fewer than ten atoms.", "notes_on_the_results": {"why_null": "Most of this design's stacks have no gap, so charge can cross their interfaces and pin the line-up. The mean barriers are left null, as are those of each stack with no gap."}, "run_times": ["r²SCAN and HSE06 on the channel's crystal in our DFT code (8 atoms): 26 s on 16 vCPUs (Intel Xeon).", "melt, quench and vibrations of the glass with PET-MAD, 6 runs (120 atoms): 2,001 to 2,997 s each on 4 vCPUs (AMD EPYC, Intel Xeon).", "r²SCAN relaxation of the glass in our DFT code, 6 runs (120 atoms): 255 to 1,014 s each on 16 vCPUs (AMD EPYC, Intel Xeon).", "levels of the glass in our DFT code, once with HSE06 and twice with dielectric-dependent PBE0, 6 runs (120 atoms): 254 to 688 s each on 16 vCPUs (AMD EPYC, Intel Xeon).", "melt and quench of the insulator on the channel with PET-MAD, 10 runs (234 atoms): 1,028 to 6,361 s each on 16 vCPUs (AMD EPYC).", "r²SCAN relaxation of the stack in our DFT code, 10 runs (234 atoms): 130 to 381 s each on 16 vCPUs (AMD EPYC, Intel Xeon)."]}